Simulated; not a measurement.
{"formula": "LiTaSeS", "space_group": "P6_3mc", "property": "relaxed structure and formation energy", "method": {"name": "r²SCAN", "program": "dft", "known_error": "On compounds other than oxides and halides in our tests, it missed measured formation enthalpies by 0.06 eV per atom and volumes by 1.6% on average. Its competing phases and elements may have used any of our builds. Put on one zero, their energies agreed within 0.13 meV per atom in nine of ten, but about one magnetic run in fifty ended in another state."}, "notes": ["A learned potential took the relaxation's first steps, and DFT finished it. No distortion of lower symmetry was looked for, except any that an order of spins or orbitals brings, so the crystal may be unstable against one.", "The values with spin–orbit coupling rest on a further run, with no atom moved. All the others leave it out.", "The hull is built from a list of measured and predicted phases of these elements, in the same method. Most of those were relaxed by a learned potential and then loosely by DFT, which in a few left the potential's cell as it was.", "In our tests the cohesive energies of 22 transition metals missed by 0.4 eV per atom on average, and a compound carries its elements' errors in proportion.", "The formation energy is relative to bcc Li, bcc Ta, trigonal Se and orthorhombic S₈.", "Our list of phases has no other structure of this formula, so none was compared."], "values": {"formation_energy_eV_per_atom": -1.29, "energy_above_hull_meV_per_atom": 8, "cohesive_energy_eV_per_atom": 5.04, "band_gap_eV": 0.81, "gap_is_direct": false, "least_direct_gap_eV": 1.71, "density_g_per_cm3": 7.37, "volume_Å3_per_atom": 16.83, "magnetic_order": "none", "formation_energy_with_spin_orbit_eV_per_atom": -1.283, "band_gap_with_spin_orbit_eV": 0.76, "least_direct_gap_with_spin_orbit_eV": 1.48, "dimensions_of_bonding": 3, "is_polar": true, "nearest_neighbours_Å": {"Ta–S": 2.51, "Li–S": 2.54, "Ta–Se": 2.6}, "neighbours": {"Li": "3 S at 2.54 Å and 3 Se at 2.69 Å [LiS₃Se₃ octahedron, angles 79 to 98°]", "Ta": "3 S at 2.51 Å, 3 Se at 2.60 Å, 1 Li at 3.14 Å and 6 Ta at 3.42 Å [TaS₃Se₃ trigonal prism]", "Se": "3 Ta at 2.60 Å and 3 Li at 2.69 Å", "S": "3 Ta at 2.51 Å and 3 Li at 2.54 Å"}, "shortest_distances_of_other_pairs_Å": {"Li–Li": 3.42}, "lowest_mixture_of_other_formulas": [{"formula": "LiTaS2", "space_group": "P6_3/mmc", "share_of_atoms": 0.5, "formation_energy_eV_per_atom": -1.447, "structure_is_from": "the Materials Project"}, {"formula": "LiTaSe2", "space_group": "P6_3/mmc", "share_of_atoms": 0.5, "formation_energy_eV_per_atom": -1.149, "structure_is_by_analogy": true}], "energy_above_that_mixture_meV_per_atom": 8}, "structure": {"cell": {"a": 3.42, "c": 13.295}, "sites": [["Li", "2a", 0, 0, 0], ["Ta", "2a", 0, 0, 0.2359], ["Se", "2b", "1/3", "2/3", 0.3631], ["S", "2b", "1/3", "2/3", 0.1198]], "relaxed_in": "r²SCAN", "before_relaxation": {"source": "a calculated one from the Open Quantum Materials Database", "space_group": "P6_3mc", "cell": {"a": 3.42, "c": 13.289}, "sites": [["Li", "2a", 0, 0, 0], ["Ta", "2a", 0, 0, 0.2361], ["Se", "2b", "1/3", "2/3", 0.3646], ["S", "2b", "1/3", "2/3", 0.1192]]}}, "notes_on_the_results": {"notes": ["Through its 3 Se and 3 S, Li shares faces with 2 Ta, edges with 6 Li, and corners with 12 Ta. Through its 3 Se and 3 S, Ta shares faces with 2 Li, edges with 6 Ta, and corners with 12 Li.", "No moments survive from a start with parallel spins.", "The band gap is indirect, from Γ to a point near k = (0.17, 0.17, 0). The least direct gap lies at H. Here k is in the reciprocal axes of the conventional cell.", "At its size, the gap in r²SCAN is typically 20 to 40% too narrow, by our tests, and can be under half the real one."]}, "run_times": {"relaxation_and_ground_state": ["The learned potential PET-MAD, first guess at the structure, which DFT may not use (8 atoms): 13 s on 4 vCPUs (AMD EPYC).", "r²SCAN single point, 4 runs (8 atoms): from 4 s (363 k-points) to 7 s (98 k-points, spin-polarised) on 4 vCPUs (AMD EPYC), summing to 20 s.", "r²SCAN relaxation (8 atoms, 243 k-points, 7 steps): 8 s on 4 vCPUs (AMD EPYC).", "r²SCAN single point with band energies, 4 runs (8 atoms, 243 k-points): from 4 s (bands at 12 k-points) to 8 s (bands at 97 k-points) on 4 vCPUs (AMD EPYC), summing to 21 s.", "r²SCAN+SOC single point with band energies (8 atoms, 128 k-points, bands at 10 k-points): 10 s on 4 vCPUs (AMD EPYC).", "Together these used 4.8 vCPU-minutes."]}}